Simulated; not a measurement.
{"formula": "Ba2BiAs2", "space_group": "Cmmm", "property": "optical response and colour of a metal", "method": {"name": "r²SCAN+rVV10", "program": "dft", "known_error": "In our tests on 21 metals, its reflectance near 633 nm missed the measured one by 4 percentage points in the median, but by 19 to 28 in copper, TiN and AuAl₂, and in an earlier test by 38 in VN."}, "notes": ["The spectrum is that of independent particles, without local fields or spin–orbit coupling. The free electrons' damping isn't calculated, but taken as 0.1 eV. The transitions between bands are smeared by 0.1 eV, and their lifetimes, which would smooth peaks and dips, are left out.", "A reflectance is a flat surface's at normal incidence, and the colour is that of its mirror reflection in daylight. They and ε are means over polarisations. The film is free-standing and has that mean ε, and the sunlight is AM1.5G. The sphere is far smaller than the wavelength, and a value for a range is a mean over photon energy. The dip is the lowest clear local minimum from 390 to 750 nm, and its place is only rough.", "The lowest plasmon is taken as the first energy at which ε₁ rises through zero with an ε₂ under 2, or under 5 if that zero is sharp. The strongest peak of energy loss can lie far higher. Over 8 eV ε₁ often grazes zero, so the plasmon can be many eV wide, and another zero could have counted. Its energy hasn't been tested against measurement."], "caution": "The crystal's structure or ground state is in some doubt; see the notes after the results.", "structure": {"cell": {"a": 4.724, "b": 14.664, "c": 4.604}, "sites": [["Ba", "4i", 0, 0.1285, 0], ["Bi", "2c", 0.5, 0, 0.5], ["As", "4j", 0, 0.2904, 0.5]], "relaxed_in": "r²SCAN+rVV10", "starting_structure": "a calculated one from the Alexandria database"}, "values": {"unscreened_plasma_energy_of_free_electrons_eV": 3.37, "least_unscreened_plasma_energy_over_polarisations_eV": 2.77, "polarisation_of_plasmon_and_onset": "along a", "lowest_plasmon_eV": 11.49, "interband_onset_eV": null, "reflectance_percent": {"450 nm": 42, "550 nm": 35, "633 nm": 40, "650 nm": 39}, "permittivity_at_633_nm": {"ε1": 6.0, "ε2": 14}, "dip_in_reflectance": {"wavelength_nm": 550, "reflectance_percent": 35}, "interband_ε2": {"0.5 eV": 7.6, "0.75 eV": 7.2, "1 eV": 6.6, "1.25 eV": 6.4, "1.5 eV": 7.2, "2 eV": 13, "3 eV": 14, "5 eV": 6.6}, "colour_CIELAB": {"L*": 67, "a*": 5, "b*": -6, "C*": 8}, "sunlight_absorbed_by_an_opaque_piece_percent": 59, "daylight_through_a_10_nm_film_percent": 38, "width_of_hyperbolic_range_eV": 0.04, "absorption_of_a_small_sphere_in_water_um2_per_um3": {"400 to 700 nm": 11, "700 to 1350 nm": 8.3}, "mean_interband_ε2_from_800_to_2500_nm": 6.8}, "ground_state": {"method": "r²SCAN+rVV10", "program": "dft", "energy_above_hull_meV_per_atom": 57, "magnetic_order": "none"}, "notes_on_the_results": {"notes": ["The free electrons' plasma energy is 3.37 eV (4.0 along a, 2.8 along b and 3.2 along c). The plasmon is given for light polarised along a, where the crystal conducts best. That polarisation's ε₁ first rises through zero at 1.24 eV, but with an ε₂ of 8.8 that is too damped to count as a plasmon. The lowest zero that is sharp, or has little loss, is the plasmon at 11.49 eV.", "Up to 8 eV, the mean ε₂ of the transitions between bands has local peaks of 15 at 1.9 eV and 15 at 3.4 eV. For light polarised along a, the ε₂ of the transitions between bands is already over 1 at 0.3 eV, the lowest energy that is looked at, so no onset is given. A clear window, in which it stays under 1 just above the plasmon, is looked for only where the plasmon lies under 5 eV.", "At 633 nm, by axis, ε is 3.0 + 13i along a, 8.4 + 28i along b and 6.6 + 2.7i along c. Depending on the polarisation, it reflects 42% along a, 55% along b and 22% along c, a contrast of 34 points by the unrounded values.", "Between 0.5 and 5 eV, a small sphere of it in water absorbs with its most prominent peak at 1.12 eV, where its cross-section for each volume is 11 μm² per μm³ and ε is −0.90 + 3.7i for the polarisation that absorbs most. By 5 eV that cross-section has risen further, to 78. The sphere's plasmon needs ε₁ near −3.5 and a small ε₂.", "From 3.39 eV to 5.03 eV, ε₁ is negative for one polarisation and positive for another, and that is the widest of several such stretches. But to count as hyperbolic it has to be larger in size than ε₂ in both, and no such range is 0.05 eV wide. Within that stretch it comes nearest at 3.84 eV, where ε is −1.2 + 11i along a, −5.4 + 10i along b and 4.8 + 8.0i along c.", "The remaining notes are on the crystal's structure and ground state.", "Another structure of this formula, one built by analogy with a form of Ba₂BiSb₂, in space group Immm, lies 30 meV per atom below the crystal.", "Spin–orbit coupling takes the ground state's density of states at the Fermi level from 0.35 to 0.24 per eV per atom."]}, "run_times": {"this_property": ["r²SCAN+rVV10 single point with independent-particle optics (5 atoms, 378 k-points, 189-point k-mesh for the optics, 87 bands, k·p interpolation between the k-points): 59 s on 4 vCPUs (Intel Xeon)."]}}